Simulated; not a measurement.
{"formula": "Sr2Pt4In3Bi", "space_group": "P-4m2", "property": "plasma frequency and Fermi velocity", "method": {"name": "r²SCAN", "program": "The DFT code and BoltzTraP2 26.3.1", "known_error": "In our tests on 28 metals, its plasma frequencies missed the measured ones by 13% in the median and were mostly too high, most of all in the magnets Fe and FeSn, at 1.7 and 2.6 times the measured."}, "notes": ["BoltzTraP2 interpolated the bands from 228 irreducible k-points. The sums over the Fermi surface are at 300 K, without spin–orbit coupling. The plasma frequency is Drude's, unscreened. All electrons are taken to have one mean free path λ, which isn't calculated. Correlations that make electrons heavier are left out."], "structure": {"cell": {"a": 4.781, "c": 10.499}, "sites": [["Sr", "2g", 0, 0.5, 0.2327], ["Pt", "1a", 0, 0, 0], ["Pt", "1b", 0.5, 0.5, 0], ["Pt", "2g", 0, 0.5, 0.6306], ["In", "1c", 0.5, 0.5, 0.5], ["In", "2g", 0, 0.5, 0.8824], ["Bi", "1d", 0, 0, 0.5]], "relaxed_in": "r²SCAN", "starting_structure": "a calculated one from the Alexandria database"}, "values": {"plasma_frequency_eV": 4.02, "rms_fermi_velocity_1e5_m_per_s": 6.26, "resistivity_times_mean_free_path_1e-16_ohm_m2": 20.0, "lowest_plasma_frequency_eV": 2.11, "highest_plasma_frequency_eV": 4.69, "resistivity_times_mean_free_path_along_best_axis_1e-16_ohm_m2": 14.9, "resistivity_times_mean_free_path_along_worst_axis_1e-16_ohm_m2": 64.5}, "ground_state": {"method": "r²SCAN", "program": "dft", "energy_above_hull_meV_per_atom": 60, "magnetic_order": "none"}, "notes_on_the_results": {"notes": ["The plasma frequency is 4.69 eV in the ab plane and 2.11 along c, with a root mean square of 4.02. On their own k-mesh, these sums have 0.38 states per eV and atom at the Fermi level.", "The resistivity times λ is 14.9 × 10⁻¹⁶ Ω m² in the ab plane and 64.5 along c, with a harmonic mean of 20.0."]}, "run_times": {"this_property": ["r²SCAN single point with band energies (10 atoms, 192 k-points, bands at 40 k-points): 32 s on 4 vCPUs (AMD EPYC).", "r²SCAN single point with band energies, 4 runs (10 atoms, 192 k-points): from 13 s (bands at 228 k-points) to 40 s (bands at 320 k-points) on 16 vCPUs (AMD EPYC), summing to 1.9 min.", "BoltzTraP2, band interpolation and Boltzmann transport, 3 runs (10 atoms, 8 bands): from 6 s (105 irreducible k-points) to 8 s (40 irreducible k-points) on 4 vCPUs (AMD EPYC), summing to 21 s.", "Together these used 33 vCPU-minutes."]}}